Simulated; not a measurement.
{"formula": "C13H12F2N2O4", "space_group": "Pc", "property": "refractive index and optical absorption", "method": {"name": "r²SCAN+rVV10 by independent particles, moved to HSE06's gap, without excitons, local fields, phonons or spin–orbit coupling", "program": "dft", "known_error": "In our tests on three crystals of molecules or rare-gas atoms the refractive index was 6 to 9% too high, partly because their relaxed cells are denser than the measured ones."}, "notes": ["Local fields, which are strong in a molecule or a molecular ion, would lower the index most along its bonds, and can halve the birefringence, though they hardly changed a carbonate's.", "The onsets rest on HSE06's gap, which is too narrow in such crystals, and leave out excitons, which lower a real edge and so take back much of that error, or reverse it. In our two tests, that gap lay 0.3 and 0.4 eV above the measured edge of absorption.", "Coordinates of k are in the reciprocal axes of the conventional cell.", "The remaining notes are on the crystal's structure and ground state.", "In a crystal of molecules, the gap in r²SCAN+rVV10 was typically 35 to 45% narrower than by G₀W₀ in our tests."], "structure": {"cell": {"a": 3.601, "b": 15.598, "c": 10.698, "beta": 92.34}, "sites": [["C", "2a", 0, 0.0026, 0], ["C", "2a", 0.0082, 0.4076, 0.3222], ["C", "2a", 0.0483, 0.0895, 0.0215], ["C", "2a", 0.0866, 0.4203, 0.4493], ["C", "2a", 0.08, 0.3277, 0.2704], ["C", "2a", 0.2294, 0.3525, 0.5194], ["C", "2a", 0.2308, 0.264, 0.3469], ["C", "2a", 0.6359, 0.1921, 0.7315], ["C", "2a", 0.7109, 0.039, 0.7977], ["C", "2a", 0.7642, 0.1258, 0.824], ["C", "2a", 0.8271, 0.02, 0.387], ["C", "2a", 0.8411, 0.4768, 0.2409], ["C", "2a", 0.9336, 0.1521, 0.9372], ["H", "2a", 0.0294, 0.4803, 0.4956], ["H", "2a", 0.0513, 0.4254, 0.858], ["H", "2a", 0.0261, 0.3162, 0.1715], ["H", "2a", 0.093, 0.0458, 0.5666], ["H", "2a", 0.2888, 0.3581, 0.6191], ["H", "2a", 0.2961, 0.2014, 0.3105], ["H", "2a", 0.4757, 0.3227, 0.9128], ["H", "2a", 0.4345, 0.2121, 0.5558], ["H", "2a", 0.4744, 0.3816, 0.0309], ["H", "2a", 0.5765, 0.0178, 0.7111], ["H", "2a", 0.7691, 0.3942, 0.7328], ["H", "2a", 0.9813, 0.2193, 0.9577], ["O", "2a", 0.3137, 0.3513, 0.97], ["O", "2a", 0.5245, 0.1617, 0.623], ["O", "2a", 0.6383, 0.2689, 0.7589], ["O", "2a", 0.6618, 0.4591, 0.143], ["N", "2a", 0.3011, 0.2762, 0.4696], ["N", "2a", 0.8902, 0.443, 0.7813], ["F", "2a", 0.2182, 0.1136, 0.1306], ["F", "2a", 0.7682, 0.1038, 0.3639]], "relaxed_in": "r²SCAN+rVV10", "starting_structure": "a measured one from the Crystallography Open Database"}, "values": {"refractive_index_at_long_wavelengths": 1.74, "electronic_permittivity": 3.04, "refractive_index_at_589_nm": 1.79, "refractive_index_at_589_nm_by_polarisation": {"at 22° from a": 1.51, "along b": 1.9, "at 24° from c": 1.91}, "birefringence_at_long_wavelengths": 0.36, "birefringence_at_589_nm": 0.398, "abbe_number": 24, "onset_of_direct_absorption_at_1_per_μm_eV": 4.45, "onset_above_band_gap_eV": 0.4, "onset_of_direct_absorption_at_10_per_μm_eV": 4.64, "direct_absorption_at_589_nm_per_μm": 0, "efficiency_of_an_ideal_solar_cell_0.5_μm_thick_by_direct_absorption_percent": 0.0}, "ground_state": {"method": "r²SCAN+rVV10", "program": "dft", "energy_above_hull_meV_per_atom": 232, "magnetic_order": "none"}, "notes_on_the_results": {"notes": ["Every transition is moved up by 0.87 eV, which makes the least direct gap 4.41 eV, as in HSE06. The band gap in HSE06 is 4.05 eV, and without phonons nothing is absorbed between the two.", "The transition across r²SCAN+rVV10's least direct gap, at the zone-boundary point k = (0, 0.5, 0), is weak: its Kane energy 2|p|²/m is 0.11 eV, as a mean over polarisations. The first transition at that point whose mean Kane energy is 1 eV or more lies 0.21 eV higher.", "Some polarisation reaches 1 per μm at 4.42 eV, and at 4.52 eV all of them do, a spread of 0.11 eV. The first polarisation lies at 41° from c and the last at 34° from a, 85° apart.", "Up to 11 eV, the mean ε₂, smoothed by 0.1 eV, has 5 peaks, of which the lowest in energy and the most prominent are 2.8 at 5.4 eV, 5.1 at 6.1 eV, 2.5 at 6.7 eV and 2.0 at 7.8 eV.", "The remaining notes are on the crystal's structure and ground state.", "Its volume ends 6% smaller than in the measured structure from which it began. The calculation leaves out thermal and zero-point expansion."]}, "run_times": {"this_property": ["HSE06 single point with band energies (66 atoms, 10 k-points, bands at 6 k-points): 72 s on 16 vCPUs (Intel Xeon).", "r²SCAN+rVV10 single point with independent-particle optics (66 atoms, 28 k-points, 14-point k-mesh for the optics, 263 bands, k·p interpolation between the k-points): 46 s on 16 vCPUs (AMD EPYC).", "r²SCAN+rVV10 single point with independent-particle optics (66 atoms, 28 k-points, 1 k-point for the optics, 97 empty bands): 63 s on 16 vCPUs (Intel Xeon).", "Together these used 48 vCPU-minutes."]}}